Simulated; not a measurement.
{"property": "core-level binding energies and their shifts (XPS)", "surface": "bare Ir(111)", "species": "What this step leaves on the surface.", "step": "Ligand's decomposition on a metal, on bare Ir(111): first OMe is adsorbed alone; and in this step it breaks at its O–C bond", "equation": "OMe* → O* + CH₃*", "notation": "A star marks what is bound to the surface.", "molecules": ["MeOH, methanol"], "structure_from": "r²SCAN+rVV10 in our DFT code relaxed it, after a search with a learned potential. In that functional the step's energy is -0.56 eV, where a negative one is downhill. That doesn't show that the step occurs, and the product may have lower forms.", "series": ["Core levels after a step on several surfaces: first OMe is adsorbed alone; and in this step it breaks at its O–C bond, changing the surface"], "slab": "The slab was cut from the bulk crystal, with 4 atomic layers. The lowest 2 are held at the bulk's places. Here its cell has 64 Ir, C, O and 3 H in all, on 1.02 nm², which makes 0.98 of the added species per nm².", "definition": "A binding energy is the energy that takes one electron out of that atom's core shell, with the other electrons relaxed and the nuclei held, as in the main line of an X-ray photoelectron spectrum (XPS). It counts from the Fermi level. For a shift from a gas, the clean face's work function is added. A shift is this line less the other, so that a positive one is a higher binding energy. Its initial-state part is the change in the depth of the shell's Kohn–Sham level without a hole, and its final-state part is the rest, which is negative where the hole is better screened. Satellites, multiplets and vibrations are left out.", "method": "Plane-wave PAW DFT in VASP 6.6.1, in r²SCAN, RPBE and PBEsol, all on that one structure, with a cutoff of 450 eV, real-space projectors, Gaussian smearing of 0.15 eV, a shifted 3×3 mesh, and the Coulomb kernel cut off across the vacuum. The PAW files are Ir, C, O and H. Each energy is the difference of two self-consistent total energies, with and without the hole (ΔSCF). The hole is spherical and has no spin, and the rest of the core is frozen. The runs have no spin. The electron goes to the Fermi level. Our own classical correction, for a charge and its mirror image with the calculated dipole, takes out the repulsion of the hole's periodic images. Charges are Bader's, from critic2, and count the hole's own. They're only a rough guide to a shift, since a hole makes its atom's basin swell, and the border between two atoms of one element moves easily. So a species' gain of Bader electrons overstates what the hole draws from the slab, most of all where its atom is bonded to the surface. A bond here is a distance within about 0.4 Å of the sum of two covalent radii.", "scale": "The calculation gives only differences, so each functional is made to match one measured line of each element, which no shift depends on: O 1s at 539.9 eV in H2O gas (as given by Ozaki et al., 2016); C 1s at 290.84 eV in CH4 gas (as given by Wang and Chong, 2025); Ir 4f7/2 at 60.8 eV from the Fermi level in iridium (as given by the X-Ray Data Booklet).", "known_errors": "Our lab check was on faces of metals, clean and with atoms or small molecules. r²SCAN missed 19 measured shifts of the substrate's own top atoms by 0.07 eV on average, or 20% of their mean size (RPBE by 0.06 eV and PBEsol by 0.06 eV), and by 0.1 at most, and had the right sign in 15 of the 15 of 0.2 eV or more. It missed 34 binding energies by 0.20 eV on average, or 0.05% (RPBE by 0.26 eV and PBEsol by 0.27 eV), and by 0.7 at most. In a change of those from one species or surface to another it missed by 0.29 eV, or 23% of the changes' mean size. That met our own marks. On the molecules by which we chose the PAW files, r²SCAN's shifts differed on average from those of all-electron PySCF, whose whole core relaxes, by 0.03 eV for O (2%; 8 molecules; 0.05 eV in the final-state part alone) and 0.05 eV for C (1%; 10 molecules; 0.03 eV in the final-state part alone). No all-electron calculation has tested the frozen core of Ir. In tests on Al, Cu or Ru, a line moved by 0.02 eV on average and 0.07 at most with the holes twice as far apart, at the same coverage (6 holes, in PBEsol); by 0.01 eV on average and 0.02 at most with a finer k-mesh (6 holes, in PBEsol); by 0.04 eV on average and 0.14 at most with a cutoff of 600 eV and exact projectors (6 holes, in r²SCAN). At the top of a tall species the holes' distance moved one by 0.11 eV. No thicker slab of a metal was tested. No shift of a surface species from a free molecule was checked against measurements, and such a one also has the error of the face's vacuum level. The lines are for this coverage, and include the field of the species in the other cells. In three PBEsol tests outside metals, a quarter of the coverage moved a line by 0.14 to 0.37 eV, or 14 to 27% of the species' change to the vacuum level. A line also depends on its structure: bonds 0.02 Å shorter moved one molecule's Hf 4f by 0.22 eV.", "substrate": {"about": "Its own lines are of a hole in a supercell of 64 atoms of the bulk crystal, at the slab's calculated lattice. The scales' crystals have lattices of their own, so even a pure metal's line can differ a little from the one that sets its scale.", "binding_energy_eV": {"Ir 4f7/2": {"r²SCAN": 60.81, "RPBE": 60.81, "PBEsol": 60.81}}, "clean_face's_work_function_eV": {"r²SCAN": 5.56, "RPBE": 5.35, "PBEsol": 5.64}, "work_function_with_the_species_in_r²SCAN_eV": 5.47}, "lines": [{"line": "O 1s", "atom": "O1", "which_is": "O, bonded to 3 Ir of the surface", "atoms_like_it_with_itself": 1, "bond_lengths_ang": {"surface Ir": [2.03, 2.04, 2.04]}, "height_over_the_clean_face's_outermost_heavy_atom_ang": 1.3, "binding_energy_eV": {"r²SCAN": 530.11, "RPBE": 530.26, "PBEsol": 530.48}, "shifts": [{"from": "free MeOH's O bonded to H and C", "eV": {"r²SCAN": -3.43, "RPBE": -3.47, "PBEsol": -3.05}, "initial-state_part_in_r²SCAN_eV": 2.49, "final-state_part_in_r²SCAN_eV": -5.92}], "in_r²SCAN": {"bader_charge_without_and_with_the_hole_e": [-0.78, -0.62], "species'_gain_of_bader_electrons_with_the_hole": 0.86, "correction_for_the_hole's_images_already_included_eV": 0.0}}, {"line": "C 1s", "atom": "C2", "which_is": "C in CH3, bonded to 3 H, and to Ir of the surface", "atoms_like_it_with_itself": 1, "bond_lengths_ang": {"H": [1.09, 1.09, 1.09], "surface Ir": [2.11]}, "height_over_the_clean_face's_outermost_heavy_atom_ang": 2.2, "binding_energy_eV": {"r²SCAN": 282.47, "RPBE": 282.6, "PBEsol": 282.6}, "shifts": [{"from": "free MeOH's C bonded to 3 H and O", "eV": {"r²SCAN": -4.47, "RPBE": -4.48, "PBEsol": -4.24}, "initial-state_part_in_r²SCAN_eV": -0.6, "final-state_part_in_r²SCAN_eV": -3.87}], "in_r²SCAN": {"bader_charge_without_and_with_the_hole_e": [-0.21, -1.1], "species'_gain_of_bader_electrons_with_the_hole": 0.7, "correction_for_the_hole's_images_already_included_eV": -0.03}}, {"line": "Ir 4f7/2", "atom": "Ir3", "which_is": "surface Ir bonded to 9 Ir, and to C of the species", "atoms_like_it_with_itself": 1, "bond_lengths_ang": {"Ir": "2.69 to 2.79", "species C": [2.11]}, "height_over_the_clean_face's_outermost_heavy_atom_ang": 0.1, "binding_energy_eV": {"r²SCAN": 60.43, "RPBE": 60.44, "PBEsol": 60.44}, "shifts": [{"from": "the substrate's own line", "eV": {"r²SCAN": -0.38, "RPBE": -0.36, "PBEsol": -0.36}, "initial-state_part_in_r²SCAN_eV": -0.48, "final-state_part_in_r²SCAN_eV": 0.1}], "in_r²SCAN": {"bader_charge_without_and_with_the_hole_e": [0.08, -0.11], "correction_for_the_hole's_images_already_included_eV": 0.0}}, {"line": "Ir 4f7/2", "atom": "Ir4", "which_is": "surface Ir bonded to 9 Ir, and to O of the species", "atoms_like_it_with_itself": 3, "bond_lengths_ang": {"Ir": "2.67 to 2.78", "species O": [2.04]}, "height_over_the_clean_face's_outermost_heavy_atom_ang": 0.1, "binding_energy_eV": {"r²SCAN": 60.58, "RPBE": 60.58, "PBEsol": 60.59}, "shifts": [{"from": "the substrate's own line", "eV": {"r²SCAN": -0.23, "RPBE": -0.23, "PBEsol": -0.22}, "initial-state_part_in_r²SCAN_eV": -0.25, "final-state_part_in_r²SCAN_eV": 0.02}], "in_r²SCAN": {"bader_charge_without_and_with_the_hole_e": [0.19, 0.03], "correction_for_the_hole's_images_already_included_eV": 0.0}}], "agreement_of_the_functionals": {"shifts_whose_sign_they_agree_on": 4, "shifts_whose_sign_they_disagree_on": 0, "their_mean_span": "0.17 eV, or 8% of the shifts' mean size"}, "clean_face's_top_atoms'_binding_energies_in_r²SCAN_eV": ["Ir bonded to 9 Ir, 0.0 Å deep: 60.34", "Ir bonded to 12 Ir, 2.2 Å deep: 60.96"], "structure": {"about": "In Å, with z along the outward normal. The atoms with lines are numbered, and the rest of the species and the slab's nearest atoms follow.", "cell_ang": [[10.844, 0.0, 0.0], [-5.422, 9.391, 0.0], [0.0, 0.0, 20.0]], "atoms": ["O1 0.00 0.00 0.00", "C2 0.00 3.19 0.90", "Ir3 0.00 3.18 -1.21", "Ir4 1.39 0.80 -1.27", "H 0.88 3.71 1.26", "H -0.90 3.69 1.26", "H 0.01 2.15 1.25", "Ir 0.00 -1.59 -1.26", "Ir -1.39 0.79 -1.27", "Ir 4.06 0.79 -1.34", "Ir 2.68 1.57 -3.49", "Ir -1.36 5.49 -1.34", "Ir 2.72 3.13 -1.34", "Ir 1.36 5.49 -1.34", "Ir -2.73 3.13 -1.34", "Ir 1.35 -0.77 -3.52", "Ir 0.00 1.58 -3.50", "Ir 2.75 -1.58 -1.33", "Ir -1.35 3.91 -3.49", "Ir 1.34 3.91 -3.50", "Ir 2.67 7.81 -1.33"]}, "run_times": ["the ground state of a slab in VASP, in PBEsol and then RPBE and then r²SCAN (69 atoms): 1,740 s on 16 vCPUs (Intel Xeon).", "a core hole of a slab in VASP, in PBEsol and then RPBE and then r²SCAN, 4 runs (69 atoms): 1,385 to 2,523 s each on 16 vCPUs (AMD EPYC, Intel Xeon)."]}